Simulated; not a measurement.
{"formula": "Fr2ZrW3O12", "space_group": "C2", "property": "point defect", "of": {"defect": "F on O's site", "site": ["O", "4c", 0.1316, 0.3288, 0.0577]}, "method": {"name": "HSE06 supercell at one k-point, with the atoms held where r²SCAN left them after a search in PBEsol, and corrected for its size", "program": "VASP 6.6.1, with our DFT code for the band gap and the permittivities, and pydefect 0.10.1 for the correction", "known_error": "Twenty donors' levels were 0.13 eV from measured ones on average, but the eight deeper than 0.1 eV were 0.3 off and the worst 1.2."}, "notes": ["Only the nearest neighbours are listed, so longer bonds may be left out.", "In such a compound of W, HSE06's gap may be too wide as well as too narrow, and the levels' depths err with it.", "The remaining notes are on the crystal's structure and ground state.", "Nearly all the compounds of Fr from which the hull is built are copies of like elements' compounds, so a missing competing phase is likelier than usual.", "In a wide-gap oxide of Ti, V, Nb, Ta, Mo or W, the gap in r²SCAN is typically 0 to 15% below the measured edge of absorption, by our tests."], "caution": "Some of these results are doubtful; see the notes after them.", "structure": {"cell": {"a": 12.809, "b": 7.478, "c": 7.409, "beta": 124.93}, "sites": [["Fr", "4c", 0.1274, 0, 0.3775], ["Zr", "2a", 0, 0.5262, 0], ["W", "2b", 0, 0.4798, 0.5], ["W", "4c", 0.247, 0.735, 0.9796], ["O", "4c", 0.0617, 0.5257, 0.3288], ["O", "4c", 0.1214, 0.3238, 0.689], ["O", "4c", 0.1275, 0.6922, 0.6924], ["O", "4c", 0.1316, 0.3288, 0.0577], ["O", "4c", 0.1354, 0.718, 0.0659], ["O", "4c", 0.1901, 0.0125, 0.9399]], "relaxed_in": "r²SCAN", "starting_structure": "a guess, made by putting other elements into another crystal's structure, with its cell estimated from like compounds, by learned potentials and a fit to DFT's volumes"}, "values": {"host_band_gap_eV": 4.39, "stable_charges": null, "transition_levels": [{"charges": "+1/0", "above_valence_band_eV": null, "below_conduction_band_eV": null}]}, "ground_state": {"method": "r²SCAN", "program": "our DFT code", "energy_above_hull_meV_per_atom": 0, "magnetic_order": "none"}, "notes_on_the_results": {"notes": ["Charges from +1 to −1 were calculated, in a supercell of 72 atoms whose images lie 10.5 Å apart. There, at one mean-value k-point, away from Γ, VASP relaxed twelve defect structures with PBEsol, and then, with r²SCAN, the best at each charge that the defect held. A relaxation stops, often at its first step in the second functional, once it is predicted to gain under 4 meV more in the first or 8 meV in the second, and that gain is counted. One that runs out of steps may have up to 50 meV left. The size correction (after Kumagai and Oba) uses a static permittivity of 19 to 26 by axis. Of three sites it is on the one that is lowest at a charge of +1, by 0.17 and 0.32 eV in PBEsol. Its other charges were started only there, and on another site its levels may differ. Of the six sites that O has, only three were calculated.", "VASP then ran HSE06 on three of the defect's structures and on the perfect cell, with the atoms held. Those are the states that were stable in r²SCAN or might become so, and the hybrid hasn't tested any other charge. The valence-band top is the perfect cell's highest level, moved by r²SCAN's step from its k-point to the true top, and the gap of 4.4 eV is HSE06's by our DFT code. These values leave out spin–orbit coupling, which narrows the ground state's gap by 0.05 eV.", "The study in r²SCAN has these doubts. An electron traps itself beside it by 0.67 eV, and in the perfect crystal by 0.53 eV, so the defect hardly binds it, and the energy and levels at a charge of 0 aren't counted. The hybrid ran only on its structures, so a level beside a charge of 0 isn't settled here either.", "As the Fermi level rises through the gap, the defect's charge seems to go from +1 to 0. (+1/0) isn't settled, and came out 3.85 eV above the valence-band top and 0.53 eV below the conduction-band bottom. No negative state was found to be stable in the gap (but no starting structure put a second electron into the first one's distortion).", "Counting from the valence-band top, the study from r²SCAN's energies, in the same gap, has (+1/0) at 3.71 eV. That study's energy at a charge of 0 isn't plain r²SCAN's, whose self-interaction tends to spread a carrier. The trapped electron's energy is taken from its orbital, as calculated in the same structure without that carrier. Not all of that study's levels are settled.", "At a charge of +1, it has 1 W at 2.08 Å and 1 Zr at 2.20 Å, where O had 1 W at 1.87 Å and 1 Zr at 2.09 Å. At a charge of 0, with one unpaired electron and 56% of the atoms' spin on one W, it has 1 W at 2.10 Å and 1 Zr at 2.21 Å, where O had 1 W at 1.87 Å and 1 Zr at 2.09 Å.", "With self-interaction taken out, the study in r²SCAN traps an electron 0.67 eV from the conduction-band bottom, at a charge of 0. Methods can differ by half an eV or more on such a carrier, even on one structure.", "At a charge of −1 the extra electrons spread widely from each of the search's usual starting structures that settled in PBEsol, whose conduction band lies too low. So four distorted starting structures were relaxed again at a k-point where that band lies 0.11 eV higher. The lowest structure that kept those electrons localised gave no such state back at the usual k-point, with its atoms held. A DX centre isn't ruled out."]}, "run_times": {"this_property": ["Our DFT code, r²SCAN single point (18 atoms, 3×3×3 k-mesh): 34 s on 4 vCPUs (Intel Xeon).", "Our DFT code, HSE06 single point with band energies (18 atoms, 16 k-points, bands at 2 k-points): 1.7 min on 16 vCPUs (Intel Xeon).", "Our DFT code, r²SCAN single point with band energies (18 atoms, 4×4×4 k-mesh, bands at 4 k-points): 93 s on 4 vCPUs (Intel Xeon).", "Our DFT code, r²SCAN DFPT Γ-point phonons, permittivity and Born charges with their ground state (18 atoms, 3×3×3 k-mesh, 4×4×4 k-mesh for the field's response in a reduced basis): 8.2 min on 16 vCPUs (AMD EPYC).", "pydefect, finite-size charge corrections, 17 runs: 1 to 3 s each on 4 vCPUs (AMD EPYC), summing to 36 s.", "Its runs, timed or not, include those on the perfect crystal, and the semilocal search for the defect's structures."]}}